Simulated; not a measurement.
{"formula": "ZnP4", "space_group": "P4_12_12", "property": "shifts of the vibrations at Γ with pressure", "method": {"name": "harmonic modes at Γ, from force constants by perturbation theory in r²SCAN, in cells with 2% less and more volume, with the shape and atoms relaxed", "program": "The DFT code, with our own scripts for the modes and their slopes", "known_error": "In our tests on 14 insulators without moments, half of 62 measured slopes, all under 10 cm⁻¹ per GPa, were met within 0.4, and nine in ten within 1.1."}, "notes": ["A Grüneisen parameter is −d ln ν/d ln V, and a slope is that times the frequency over the bulk modulus, both at zero pressure and 0 K.", "A line whose frequency is imaginary or zero is given no shift.", "Under 50 cm⁻¹ neither a Grüneisen parameter nor a slope counts as a value, since a small error in the forces can change them much.", "In our tests, two codes' Grüneisen parameters differed by up to 0.15 for lines above 170 cm⁻¹, and mostly by up to 0.4 for those from 90 to 150, and none under 90 was compared. For a line near 90 cm⁻¹ that pressure softens fast, they were −5.9 and −4.4.", "Polar modes are taken at their transverse frequencies.", "A negative frequency is an imaginary one.", "The remaining notes are on the crystal's structure and ground state.", "The gap in r²SCAN is typically 20 to 30% too narrow, by our tests."], "caution": "Some of these results are doubtful; see the notes after them.", "values": {"highest_mode_slope_cm-1_per_GPa": null, "highest_mode_gruneisen_parameter": null, "least_gruneisen_parameter_of_modes_from_50_cm-1": null, "modes": [{"frequency_cm-1": -25, "symmetry": "B1", "allowed_in": "Raman", "gruneisen_parameter": null, "slope_cm-1_per_GPa": null, "kinetic_energy_and_motion": "Zn 98%"}, {"frequency_cm-1": 23, "symmetry": "E", "allowed_in": "Raman and infrared", "gruneisen_parameter": null, "slope_cm-1_per_GPa": null, "kinetic_energy_and_motion": "Zn 87%"}, {"frequency_cm-1": 33, "symmetry": "A2", "allowed_in": "infrared", "gruneisen_parameter": null, "slope_cm-1_per_GPa": null, "kinetic_energy_and_motion": "Zn 98%"}, {"frequency_cm-1": 65, "symmetry": "A1", "allowed_in": "Raman", "gruneisen_parameter": null, "slope_cm-1_per_GPa": null, "kinetic_energy_and_motion": "Zn 58%, P 42%"}, {"frequency_cm-1": 73, "symmetry": "B2", "allowed_in": "Raman", "gruneisen_parameter": null, "slope_cm-1_per_GPa": null, "kinetic_energy_and_motion": "P 54%, Zn 46%"}, {"frequency_cm-1": 74, "symmetry": "B1", "allowed_in": "Raman", "gruneisen_parameter": null, "slope_cm-1_per_GPa": null, "kinetic_energy_and_motion": "P 94%"}, {"frequency_cm-1": 107, "symmetry": "A2", "allowed_in": "infrared", "gruneisen_parameter": null, "slope_cm-1_per_GPa": null, "kinetic_energy_and_motion": "P 67%, Zn 33%"}, {"frequency_cm-1": 108, "symmetry": "E", "allowed_in": "Raman and infrared", "gruneisen_parameter": null, "slope_cm-1_per_GPa": null, "kinetic_energy_and_motion": "Zn 84%, P 16%"}, {"frequency_cm-1": 121, "symmetry": "B1", "allowed_in": "Raman", "gruneisen_parameter": null, "slope_cm-1_per_GPa": null, "kinetic_energy_and_motion": "Zn 81%, P 19%"}, {"frequency_cm-1": 122, "symmetry": "A2", "allowed_in": "infrared", "gruneisen_parameter": null, "slope_cm-1_per_GPa": null, "kinetic_energy_and_motion": "P 77%, Zn 23%"}, {"frequency_cm-1": 128, "symmetry": "E", "allowed_in": "Raman and infrared", "gruneisen_parameter": null, "slope_cm-1_per_GPa": null, "kinetic_energy_and_motion": "Zn 70%, P 30%"}, {"frequency_cm-1": 131, "symmetry": "A1", "allowed_in": "Raman", "gruneisen_parameter": null, "slope_cm-1_per_GPa": null, "kinetic_energy_and_motion": "P 66%, Zn 34%"}, {"frequency_cm-1": 151, "symmetry": "E", "allowed_in": "Raman and infrared", "gruneisen_parameter": null, "slope_cm-1_per_GPa": null, "kinetic_energy_and_motion": "P 94%"}, {"frequency_cm-1": 166, "symmetry": "E", "allowed_in": "Raman and infrared", "gruneisen_parameter": null, "slope_cm-1_per_GPa": null, "kinetic_energy_and_motion": "P 99%"}, {"frequency_cm-1": 168, "symmetry": "B2", "allowed_in": "Raman", "gruneisen_parameter": null, "slope_cm-1_per_GPa": null, "kinetic_energy_and_motion": "Zn 51%, P 49%"}, {"frequency_cm-1": 179, "symmetry": "B1", "allowed_in": "Raman", "gruneisen_parameter": null, "slope_cm-1_per_GPa": null, "kinetic_energy_and_motion": "P 97%"}, {"frequency_cm-1": 204, "symmetry": "E", "allowed_in": "Raman and infrared", "gruneisen_parameter": null, "slope_cm-1_per_GPa": null, "kinetic_energy_and_motion": "P 99%"}, {"frequency_cm-1": 219, "symmetry": "B1", "allowed_in": "Raman", "gruneisen_parameter": null, "slope_cm-1_per_GPa": null, "kinetic_energy_and_motion": "P 94%"}, {"frequency_cm-1": 240, "symmetry": "A1", "allowed_in": "Raman", "gruneisen_parameter": null, "slope_cm-1_per_GPa": null, "kinetic_energy_and_motion": "P 97%"}, {"frequency_cm-1": 241, "symmetry": "A2", "allowed_in": "infrared", "gruneisen_parameter": null, "slope_cm-1_per_GPa": null, "kinetic_energy_and_motion": "P 99%"}, {"frequency_cm-1": 250, "symmetry": "E", "allowed_in": "Raman and infrared", "gruneisen_parameter": null, "slope_cm-1_per_GPa": null, "kinetic_energy_and_motion": "P 95%"}, {"frequency_cm-1": 259, "symmetry": "B2", "allowed_in": "Raman", "gruneisen_parameter": null, "slope_cm-1_per_GPa": null, "kinetic_energy_and_motion": "P 97%"}, {"frequency_cm-1": 271, "symmetry": "E", "allowed_in": "Raman and infrared", "gruneisen_parameter": null, "slope_cm-1_per_GPa": null, "kinetic_energy_and_motion": "P 98%"}, {"frequency_cm-1": 272, "symmetry": "B1", "allowed_in": "Raman", "gruneisen_parameter": null, "slope_cm-1_per_GPa": null, "kinetic_energy_and_motion": "P 95%"}, {"frequency_cm-1": 275, "symmetry": "A1", "allowed_in": "Raman", "gruneisen_parameter": null, "slope_cm-1_per_GPa": null, "kinetic_energy_and_motion": "P 95%"}, {"frequency_cm-1": 285, "symmetry": "A2", "allowed_in": "infrared", "gruneisen_parameter": null, "slope_cm-1_per_GPa": null, "kinetic_energy_and_motion": "P 90%"}, {"frequency_cm-1": 288, "symmetry": "B2", "allowed_in": "Raman", "gruneisen_parameter": null, "slope_cm-1_per_GPa": null, "kinetic_energy_and_motion": "P 100%"}, {"frequency_cm-1": 295, "symmetry": "E", "allowed_in": "Raman and infrared", "gruneisen_parameter": null, "slope_cm-1_per_GPa": null, "kinetic_energy_and_motion": "P 91%"}, {"frequency_cm-1": 399, "symmetry": "A1", "allowed_in": "Raman", "gruneisen_parameter": null, "slope_cm-1_per_GPa": null, "kinetic_energy_and_motion": "P 100%; stretches P–P"}, {"frequency_cm-1": 401, "symmetry": "E", "allowed_in": "Raman and infrared", "gruneisen_parameter": null, "slope_cm-1_per_GPa": null, "kinetic_energy_and_motion": "P 100%; stretches P–P"}, {"frequency_cm-1": 403, "symmetry": "B1", "allowed_in": "Raman", "gruneisen_parameter": null, "slope_cm-1_per_GPa": null, "kinetic_energy_and_motion": "P 100%; stretches P–P"}, {"frequency_cm-1": 423, "symmetry": "A1", "allowed_in": "Raman", "gruneisen_parameter": null, "slope_cm-1_per_GPa": null, "kinetic_energy_and_motion": "P 100%; stretches P–P"}, {"frequency_cm-1": 425, "symmetry": "E", "allowed_in": "Raman and infrared", "gruneisen_parameter": null, "slope_cm-1_per_GPa": null, "kinetic_energy_and_motion": "P 100%; stretches P–P"}, {"frequency_cm-1": 428, "symmetry": "B2", "allowed_in": "Raman", "gruneisen_parameter": null, "slope_cm-1_per_GPa": null, "kinetic_energy_and_motion": "P 100%; stretches P–P"}, {"frequency_cm-1": 442, "symmetry": "B2", "allowed_in": "Raman", "gruneisen_parameter": null, "slope_cm-1_per_GPa": null, "kinetic_energy_and_motion": "P 100%; stretches P–P"}, {"frequency_cm-1": 447, "symmetry": "E", "allowed_in": "Raman and infrared", "gruneisen_parameter": null, "slope_cm-1_per_GPa": null, "kinetic_energy_and_motion": "P 100%; stretches P–P"}, {"frequency_cm-1": 451, "symmetry": "A2", "allowed_in": "infrared", "gruneisen_parameter": null, "slope_cm-1_per_GPa": null, "kinetic_energy_and_motion": "P 100%; stretches P–P"}, {"frequency_cm-1": 463, "symmetry": "A1", "allowed_in": "Raman", "gruneisen_parameter": null, "slope_cm-1_per_GPa": null, "kinetic_energy_and_motion": "P 100%; stretches P–P"}, {"frequency_cm-1": 464, "symmetry": "E", "allowed_in": "Raman and infrared", "gruneisen_parameter": null, "slope_cm-1_per_GPa": null, "kinetic_energy_and_motion": "P 100%; stretches P–P"}, {"frequency_cm-1": 467, "symmetry": "B1", "allowed_in": "Raman", "gruneisen_parameter": null, "slope_cm-1_per_GPa": null, "kinetic_energy_and_motion": "P 100%; stretches P–P"}, {"frequency_cm-1": 474, "symmetry": "A2", "allowed_in": "infrared", "gruneisen_parameter": null, "slope_cm-1_per_GPa": null, "kinetic_energy_and_motion": "P 100%; stretches P–P"}, {"frequency_cm-1": 476, "symmetry": "B2", "allowed_in": "Raman", "gruneisen_parameter": null, "slope_cm-1_per_GPa": null, "kinetic_energy_and_motion": "P 100%; stretches P–P"}, {"frequency_cm-1": 478, "symmetry": "E", "allowed_in": "Raman and infrared", "gruneisen_parameter": null, "slope_cm-1_per_GPa": null, "kinetic_energy_and_motion": "P 100%; stretches P–P"}], "bulk_modulus_GPa": 71, "percent_change_of_axes_for_1_percent_of_volume": {"a": 0.34, "c": 0.31}}, "structure": {"cell": {"a": 5.021, "c": 14.531}, "sites": [["Zn", "4a", 0.1969, 0.1969, 0], ["P", "8b", 0.0122, 0.8988, 0.1251], ["P", "8b", 0.0748, 0.6813, 0.799]], "relaxed_in": "r²SCAN", "starting_structure": "a calculated one from the Materials Project"}, "ground_state": {"method": "r²SCAN", "program": "dft", "energy_above_hull_meV_per_atom": 57, "magnetic_order": "none"}, "notes_on_the_results": {"notes": ["An imaginary frequency means that in r²SCAN the crystal would distort along that vibration. Moving the atoms along the vibration at 25i cm⁻¹ would lower the space group to P2_12_12_1.", "No shift counts as a value, since the structure is unstable as calculated.", "Its harmonic spectrum, by frozen waves, has a mode of 26i cm⁻¹ at Γ, so the crystal may distort at 0 K, and all of this is for the undistorted structure."]}, "run_times": {"this_property": ["r²SCAN relaxation in a fixed cell, 5 runs (20 atoms, 128 k-points): from 10 s (1 step) to 19 s (4 steps) on 16 vCPUs (AMD EPYC), summing to 76 s.", "r²SCAN DFPT Γ-point phonons with their ground state, 4 runs (20 atoms): from 34 s (72 k-points) to 3.8 min (256 k-points) on 16 vCPUs, summing to 9.4 min.", "Together these used 2.8 vCPU-hours."]}}